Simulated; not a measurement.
{"series": "4 layers of H-MoTe₂, stacked as AbA BcB AbA BcB", "what_changes": "the density of added electrons", "about": "These values are gathered from the members' own records, and the series may have further members that aren't given here. A pair of members is compared in the methods that have both. The methods disagree on it if two put it in opposite orders, each by more than any stated margin, and it's otherwise too close to tell if one is within that margin. Signs are counted likewise. A percentage is null where the mean size is within the margin. Agreement between methods doesn't show that they're right.", "quantities": [{"quantity": "the potential's step in the stack, in mV", "methods_and_checks": ["Plane-wave PAW DFT in VASP, for free-standing layers with static nuclei, each in its method's own structure. Each layer's type of structure is assumed, and it may never have been made in that form. A stacking's letters are its planes' sites from the bottom, with capitals for the anions and a space between layers. A step is the electrostatic potential in the vacuum above less that below. With carriers, r²SCAN+rVV10's steps are 38% off those measured in bilayers over one gate, and mostly too high. The atoms are held."], "members": [{"member": "−3×10¹³ electrons/cm²", "r²SCAN+rVV10": -12.2, "rev-vdW-DF2": -22.8, "rev-vdW-DF2 with spin–orbit coupling": -12.5, "LDA": -49.0}, {"member": "−1×10¹³ electrons/cm²", "r²SCAN+rVV10": -32.7, "rev-vdW-DF2": -47.2, "rev-vdW-DF2 with spin–orbit coupling": -29.6, "LDA": -63.9}, {"member": "−0.3×10¹³ electrons/cm²", "r²SCAN+rVV10": -48.2, "rev-vdW-DF2": -57.0, "rev-vdW-DF2 with spin–orbit coupling": -48.3, "LDA": -68.8}, {"member": "0×10¹³ electrons/cm²", "r²SCAN+rVV10": -51.6, "rev-vdW-DF2": -58.2, "rev-vdW-DF2 with spin–orbit coupling": -59.2, "LDA": -70.3}, {"member": "+0.3×10¹³ electrons/cm²", "r²SCAN+rVV10": -49.9, "rev-vdW-DF2": -58.5, "rev-vdW-DF2 with spin–orbit coupling": -59.4, "LDA": -70.5}, {"member": "+1×10¹³ electrons/cm²", "r²SCAN+rVV10": -39.7, "rev-vdW-DF2": -55.6, "rev-vdW-DF2 with spin–orbit coupling": -56.5, "LDA": -68.5}, {"member": "+3×10¹³ electrons/cm²", "r²SCAN+rVV10": -21.6, "rev-vdW-DF2": -38.5, "rev-vdW-DF2 with spin–orbit coupling": -38.9, "LDA": -53.8}], "agreement": {"margin": 0.5, "all methods": {"on_each_member's_sign": {"agree": 7, "disagree": 0}, "on_each_pair's_order": {"agree": 18, "disagree": 2, "too_close_to_tell": 1}}, "rev-vdW-DF2 against r²SCAN+rVV10": {"on_each_member's_sign": {"agree": 7, "disagree": 0}, "on_each_pair's_order": {"agree": 20, "disagree": 0, "too_close_to_tell": 1}, "mean_difference": -11.7, "mean_absolute_difference_as_percent_of_the_mean_size": 32.0, "mean_absolute_difference_in_changes_between_members_as_percent_of_their_mean_size": 26.9}, "rev-vdW-DF2 with spin–orbit coupling against r²SCAN+rVV10": {"on_each_member's_sign": {"agree": 7, "disagree": 0}, "on_each_pair's_order": {"agree": 18, "disagree": 2, "too_close_to_tell": 1}, "mean_difference": -6.93, "mean_absolute_difference_as_percent_of_the_mean_size": 21.4, "mean_absolute_difference_in_changes_between_members_as_percent_of_their_mean_size": 54.5}, "LDA against r²SCAN+rVV10": {"on_each_member's_sign": {"agree": 7, "disagree": 0}, "on_each_pair's_order": {"agree": 19, "disagree": 0, "too_close_to_tell": 2}, "mean_difference": -27.0, "mean_absolute_difference_as_percent_of_the_mean_size": 73.8, "mean_absolute_difference_in_changes_between_members_as_percent_of_their_mean_size": 46.3}}}]}